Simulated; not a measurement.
{"formula": "Ru2GeAs", "space_group": "Pmc2_1", "property": "Mössbauer parameters", "of": {"nucleus": "99Ru"}, "method": {"name": "r²SCAN", "program": "dft", "known_error": "In our tests its isomer shifts missed 11 measured ones by 0.06 mm/s on average, of a range of 1.9."}, "notes": ["The parameters are for atoms at rest. Velocities are for the γ ray of 89.4 keV. The coupling is eQVzz, for the excited level's tabulated quadrupole moment Q of +231 mb (Stone, IAEA, INDC(NDS)-0833, 2021). A site's number counts its element's sites in the structure's order.", "The isomer shift is against Ru metal, from the density at the nucleus by a straight line that is fitted to the measured shifts of 11 sites. Four of those are complex ions, which we calculated in salts of our own choice. We haven't compared this nucleus's calculated couplings with measured ones."], "values": {"sites": {"Ru1": {"isomer_shift_mm_per_s": -0.62, "quadrupole_coupling_mm_per_s": 0.86, "Vzz_1e21_V_per_m2": 11.1, "asymmetry": 0.7, "Vzz_axis": "along a"}, "Ru2": {"isomer_shift_mm_per_s": -0.59, "quadrupole_coupling_mm_per_s": 0.38, "Vzz_1e21_V_per_m2": 4.87, "asymmetry": 0.61, "Vzz_axis": "along a"}}, "mean_isomer_shift_mm_per_s": -0.61}, "structure": {"cell": {"a": 3.116, "b": 6.486, "c": 5.867}, "sites": [["Ru", "2a", 0, 0.0459, 0], ["Ru", "2b", 0.5, 0.4544, 0.0062], ["Ge", "2a", 0, 0.3099, 0.3036], ["As", "2b", 0.5, 0.1938, 0.6954]], "relaxed_in": "r²SCAN", "starting_structure": "a calculated one from the Open Quantum Materials Database"}, "ground_state": {"method": "r²SCAN", "program": "dft", "energy_above_hull_meV_per_atom": 18, "magnetic_order": "none"}, "notes_on_the_results": {"notes": ["By Löwdin's projections, Ru1's d orbitals hold 7.46 electrons, and dxy + dx²−y² − (dxz + dyz)/2 − dz² is +0.18, with z along the axis of Vzz; Ru2's d orbitals hold 7.48 electrons, and dxy + dx²−y² − (dxz + dyz)/2 − dz² is +0.05, with z along the axis of Vzz. These counts move charge from anions to cations, so they compare only between sites with like neighbours, and to about 0.03 electron. A positive imbalance makes Vzz more positive, but uneven p orbitals, which aren't counted, often outweigh it."]}, "run_times": {"this_property": ["r²SCAN single point with electric field gradients, 2 runs (8 atoms): 23 s (1,584 k-points) and 33 s (3,240 k-points) on 16 vCPUs (AMD EPYC).", "r²SCAN single point (8 atoms, 728 k-points): 55 s on 4 vCPUs (AMD EPYC).", "Together these used 19 vCPU-minutes."]}}